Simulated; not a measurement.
{"formula": "BaSrAuGe3", "space_group": "Fmmm", "property": "electric field gradients and quadrupole couplings", "method": {"name": "r²SCAN", "program": "dft", "known_error": "These runs use's own PAW data, which differ from the ground state's."}, "notes": ["The gradients are for atoms at rest. Vzz is the tensor's principal value of largest size. A coupling is the size of eQVzz/h, for the isotope's tabulated quadrupole moment Q (Stone, IAEA, INDC(NDS)-0833, 2021). A site's number counts its element's sites in the structure's order.", "Spin–orbit coupling is left out, which can move the gradients at and beside Au. In our tests it moved some heavy elements' by next to nothing, and Bi's in Bi₂Se₃ by over half."], "caution": "Some of these results are doubtful; see the notes after them.", "structure": {"cell": {"a": 8.753, "b": 9.65, "c": 15.089}, "sites": [["Ba", "8h", 0, 0.2479, 0], ["Sr", "8f", 0.25, 0.25, 0.25], ["Au", "8i", 0, 0, 0.3313], ["Ge", "8i", 0, 0, 0.1655], ["Ge", "16n", 0.2487, 0, 0.0838]], "relaxed_in": "r²SCAN", "starting_structure": "a calculated one from the Open Quantum Materials Database"}, "values": {"sites": {"Ba": {"Vzz_1e21_V_per_m2": 1.57, "asymmetry": 0.4, "isotope": "137Ba", "quadrupole_coupling_size_MHz": 8.96, "highest_NQR_line_MHz": 4.6}, "Sr": {"Vzz_1e21_V_per_m2": -0.95, "asymmetry": 0.29, "isotope": "87Sr", "quadrupole_coupling_size_MHz": 6.98, "highest_NQR_line_MHz": 1.16}, "Au": {"Vzz_1e21_V_per_m2": 30.3, "asymmetry": 0.05, "Vzz_axis": "along b", "isotope": "197Au", "quadrupole_coupling_size_MHz": 401, "highest_NQR_line_MHz": 200}, "Ge1": {"Vzz_1e21_V_per_m2": 6.67, "asymmetry": 0.59, "isotope": "73Ge", "quadrupole_coupling_size_MHz": 31.6, "highest_NQR_line_MHz": 5.12}, "Ge2": {"Vzz_1e21_V_per_m2": 7.26, "asymmetry": 0.91, "isotope": "73Ge", "quadrupole_coupling_size_MHz": 34.4, "highest_NQR_line_MHz": 5.33}}}, "ground_state": {"method": "r²SCAN", "program": "dft", "energy_above_hull_meV_per_atom": 3, "magnetic_order": "none"}, "notes_on_the_results": {"notes": ["By Löwdin's projections in the DFT code, Au's d orbitals hold 9.61 electrons, and dxy + dx²−y² − (dxz + dyz)/2 − dz² is −0.06, with z along the axis of Vzz. These counts move charge from anions to cations, so they compare only between sites with like neighbours, and to about 0.03 electron. A positive imbalance makes Vzz more positive, but uneven p orbitals, which aren't counted, often outweigh it.", "The gradient at Au is less sure than the known error says. Those of linear gold(I) were 11 to 38% too small, and those of square-planar gold(III) up to 1.9 mm/s off, most of all where the measured one is near zero.", "At Ba, Sr, Ge1 and Ge2, a coarser mesh of k-points may change the gradient by up to a quarter, or by 0.04 × 10²¹ V/m² where it is small.", "Where the asymmetry is near 1, Vzz's sign and axis say little."]}, "run_times": {"this_property": ["r²SCAN single point with electric field gradients (12 atoms, 600 k-points): 50 s on 4 vCPUs (Intel Xeon).", "r²SCAN single point with electric field gradients on a coarser k-mesh as a check (12 atoms, 288 k-points): 33 s on 4 vCPUs (Intel Xeon).", "r²SCAN single point (12 atoms, 288 k-points): 14 s on 16 vCPUs (AMD EPYC).", "Together these used 9.3 vCPU-minutes."]}}